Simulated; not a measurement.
{"formula": "LaYO3", "space_group": "C2", "property": "band gap", "method": {"name": "HSE06, without phonons or spin–orbit coupling, but for the values that name the coupling", "program": "dft"}, "notes": ["Coordinates of k are in the reciprocal axes of the conventional cell."], "caution": "The crystal's structure or ground state is in some doubt; see the notes after the results.", "values": {"band_gap_eV": 4.84, "gap_type": "indirect", "valence_top_at": "zone-boundary point k = (1, 0, 0)", "conduction_bottom_at": "Γ", "least_direct_gap_eV": 5.0, "least_direct_gap_at": "Γ", "band_gap_with_spin_orbit_eV": 4.83}, "structure": {"cell": {"a": 15.567, "b": 10.954, "c": 11.018, "beta": 134.92}, "sites": [["La", "2a", 0, 0, 0], ["La", "2a", 0, 0.4953, 0], ["La", "4c", 0.0269, 0.7777, 0.7741], ["La", "4c", 0.0336, 0.278, 0.2872], ["La", "4c", 0.2481, 0.0284, 0.9665], ["Y", "2b", 0, 0.0614, 0.5], ["Y", "2b", 0, 0.559, 0.5], ["Y", "4c", 0.2437, 0.7788, 0.7382], ["Y", "4c", 0.2484, 0.2778, 0.7458], ["Y", "4c", 0.2487, 0.5279, 0.5343], ["O", "4c", 0.1081, 0.9092, 0.6978], ["O", "4c", 0.1137, 0.411, 0.5221], ["O", "4c", 0.1156, 0.6517, 0.0206], ["O", "4c", 0.1182, 0.1801, 0.7449], ["O", "4c", 0.1216, 0.1498, 0.2201], ["O", "4c", 0.122, 0.6713, 0.4853], ["O", "4c", 0.1276, 0.3681, 0.995], ["O", "4c", 0.1301, 0.8788, 0.2712], ["O", "4c", 0.1473, 0.6387, 0.769], ["O", "4c", 0.1534, 0.1329, 0.5233], ["O", "4c", 0.1536, 0.9119, 0.0278], ["O", "4c", 0.1591, 0.4181, 0.2934]], "relaxed_in": "r²SCAN", "starting_structure": "a guess, made by putting other elements into another crystal's structure, and relaxing or resizing it with learned potentials"}, "ground_state": {"method": "r²SCAN", "program": "dft", "energy_above_hull_meV_per_atom": 29, "band_gap_eV": 3.79, "magnetic_order": "none"}, "notes_on_the_results": {"notes": ["The gap with spin–orbit coupling is HSE06's, less the 0.01 eV that the coupling takes from the gap in r²SCAN on this structure.", "The remaining notes are on the crystal's structure and ground state.", "Another structure of this formula, one from the Materials Project in space group Pnma, lies 13 meV per atom below the crystal."], "on_the_method": {"known_error": "In our tests on crystals other than halides to which it gave 4 to 6 eV, HSE06 missed 14 measured band gaps by 0.4 eV on average, nearly always too narrow, and 28 edges of absorption by as much, either way."}}, "run_times": {"this_property": ["HSE06 single point (40 atoms, 2×2×2 k-mesh): 22 s on 32 vCPUs (AMD EPYC).", "r²SCAN+SOC single point with band energies (40 atoms, 16 k-points, with a search for the band edges over many further k-points): 4.2 min on 16 vCPUs (AMD EPYC).", "Together these used 78 vCPU-minutes.", "Of these, the runs added for a study of the band edges with spin–orbit coupling (methods run: r²SCAN+SOC) used 66 vCPU-minutes.", "A calculation may also rest on runs that weren't added for it."]}}